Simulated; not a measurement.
{"formula": "Nb2NiRuSn2", "space_group": "I-42d", "property": "relaxed structure and formation energy", "method": {"name": "r²SCAN", "program": "dft", "known_error": "On alloys and other crystals with few anions or none in our tests, it missed measured formation enthalpies by 0.05 eV per atom and volumes by 1.5% on average. Its competing phases and elements may have used one too. Put on one zero, their energies agreed within 0.13 meV per atom in nine of ten, but about one magnetic run in fifty ended in another state."}, "notes": ["A learned potential took the relaxation's first steps, and DFT finished it. No distortion of lower symmetry was looked for, except any that an order of spins or orbitals brings, so the crystal may be unstable against one.", "The values with spin–orbit coupling rest on a further run, with no atom moved. All the others leave it out.", "The hull is built from a list of measured and predicted phases of these elements, in the same method. Most of those were relaxed by a learned potential and then loosely by DFT, which in a few left the potential's cell as it was.", "In our tests the cohesive energies of 22 transition metals missed by 0.4 eV per atom on average, and a compound carries its elements' errors in proportion.", "Our list of phases has no other structure of this formula, so none was compared.", "In an intermetallic compound, boride, carbide or silicide of a transition metal, the gap in r²SCAN can be too wide as well as too narrow."], "caution": "Some of these results are doubtful; see the notes after them.", "structure": {"cell": {"a": 6.085, "c": 12.134}, "sites": [["Nb", "8d", 0.2532, 0.25, 0.125], ["Ni", "4a", 0, 0, 0], ["Ru", "4b", 0, 0, 0.5], ["Sn", "8d", 0.7626, 0.25, 0.125]], "relaxed_in": "r²SCAN", "before_relaxation": {"source": "a calculated one from the Open Quantum Materials Database", "space_group": "I-42d", "cell": {"a": 6.125, "c": 12.194}, "sites": [["Nb", "8d", 0.2522, 0.25, 0.125], ["Ni", "4a", 0, 0, 0], ["Ru", "4b", 0, 0, 0.5], ["Sn", "8d", 0.7617, 0.25, 0.125]]}}, "values": {"formation_energy_eV_per_atom": -0.347, "energy_above_hull_meV_per_atom": 0, "cohesive_energy_eV_per_atom": 5.4, "band_gap_eV": 0.36, "gap_is_direct": false, "least_direct_gap_eV": 0.66, "density_g_per_cm3": 8.62, "volume_Å3_per_atom": 18.72, "magnetic_order": "none", "formation_energy_with_spin_orbit_eV_per_atom": -0.346, "band_gap_with_spin_orbit_eV": 0.36, "least_direct_gap_with_spin_orbit_eV": 0.65, "dimensions_of_bonding": 3, "is_polar": false, "nearest_neighbours_Å": {"Ni–Sn": 2.59, "Nb–Ru": 2.62}, "neighbours": {"Nb": "2 Ru at 2.62 Å, 2 Ni at 2.64 Å and 6 Sn at 2.99 to 3.10 Å", "Ni": "4 Sn at 2.59 Å and 4 Nb at 2.64 Å", "Ru": "4 Nb at 2.62 Å and 4 Sn at 2.68 Å", "Sn": "2 Ni at 2.59 Å, 2 Ru at 2.68 Å and 6 Nb at 2.99 to 3.10 Å"}, "lowest_mixture_of_other_formulas": [{"formula": "Nb4Ni5Sn5", "space_group": "I-4", "share_of_atoms": 0.467, "formation_energy_eV_per_atom": -0.295, "structure_is_from": "OQMD"}, {"formula": "Nb2Ru3Sn2", "space_group": "R3m", "share_of_atoms": 0.389, "formation_energy_eV_per_atom": -0.383, "structure_is_from": "OQMD"}, {"formula": "Nb6Sn5", "space_group": "Immm", "share_of_atoms": 0.095, "formation_energy_eV_per_atom": -0.183, "structure_is_from": "the Materials Project"}, {"formula": "Nb3Sn", "space_group": "Pm-3n", "share_of_atoms": 0.049, "formation_energy_eV_per_atom": -0.226, "structure_is_from": "the Materials Project"}], "energy_above_that_mixture_meV_per_atom": -31}, "notes_on_the_results": {"notes": ["With a gap as narrow as this crystal's, r²SCAN can put the wrong valley lowest, as it does in Ge.", "The formation energy is relative to bcc Nb, ferromagnetic fcc Ni, hcp Ru and grey Sn.", "The relaxed crystal is itself among the listed phases, one from OQMD.", "No moments survive from a start with parallel spins.", "The band gap is indirect, from Γ to a point near k = (0, 0, 0.81). The least direct gap lies at a point near k = (0, 0, 0.11). Here k is in the reciprocal axes of the conventional cell."]}, "run_times": {"relaxation_and_ground_state": ["The learned potential PET-OMat, first guess at the structure, which DFT may not use (12 atoms): 12 s on 4 vCPUs (AMD EPYC).", "r²SCAN single point, 6 runs (12 atoms): from 10 s (75 k-points, light settings) to 28 s (6×6×6 k-mesh) on 4 vCPUs (AMD EPYC), summing to 1.9 min.", "r²SCAN relaxation (12 atoms, 75 k-points, 5 steps): 22 s on 4 vCPUs (AMD EPYC).", "r²SCAN single point with band energies, 3 runs (12 atoms, 5×5×5 k-mesh): from 17 s (bands at 6 k-points) to 42 s (bands at 70 k-points) on 4 vCPUs (AMD EPYC), summing to 79 s.", "r²SCAN+SOC single point with band energies (12 atoms, 75 k-points, bands at 12 k-points): 22 s on 16 vCPUs (AMD EPYC).", "Together these used 21 vCPU-minutes."]}}